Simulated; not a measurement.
{"series": "Guests making the same hops into vacancies of amorphous Ta₅₀Si₂₀N₃₀, in which only the guest changes", "guest": "K", "host": "amorphous Ta₅₀Si₂₀N₃₀", "what": "One K atom on a site of Ta, hopping into a vacancy of that site's element beside it. A real glass needn't diffuse by vacancies, which can close up, above all when it's warm.", "method": "Plane-wave PAW DFT in our DFT code, in neutral cells at the host's own lattice, with a Gaussian smearing of 0.1 eV and no vibrational terms. r²SCAN relaxed the atoms to about 0.025 eV/Å, and ran climbing-image elastic bands to 0.06, at the one k-point (¼, ¼, ¼) and without the program's default test that a top has only one unstable direction. Its energies are single points with a search for lower electronic states, on a shifted 2×2×2 mesh, with a smooth cutoff centred on 510 eV, and are extrapolated to no smearing. PBEsol and RPBE have the same structures, scaled to the host's volume in that functional, with no relaxation or search of their own, so a very low barrier can come out negative. They start from r²SCAN's state, or for a foreign guest from V to Ni afresh, with a moment on it.", "search": "The learned potential PET-MAD-S 1.6 tried 24 random vacancies, each with up to three of its nearest like atoms. 23 stayed open at both ends of a hop with a barrier, and each took its easiest such hop. r²SCAN ran 12 of them for the host's own atom, and these are among those that it confirmed. So they aren't a fair sample of all its sites, and probably favour that atom over a guest. A guest starts from that atom's band. The potential also relaxed three bowed paths for it, and r²SCAN ran the lowest that went another way, if that was about as low. Other neighbours' hops, and the vacancy's way back round the guest, weren't tried.", "definitions": "The substitution energy is that of exchanging a host atom for the guest, with both elements as reservoirs. It and the binding count from any lower state to which the host relaxed once its atom was put back (host_settled_by_eV). A vacancy's formation energy is against its own element too. The binding is positive where the guest makes the vacancy cheaper to form. The barrier is the path's top over its start. The activation over the host's own atom is the guest's barrier, less that atom's on the same hop and less the binding. An element's reference is its crystal, relaxed in each functional: body-centred cubic K; body-centred cubic Ta. A rate is (kT/h) exp(−barrier/kT), with that prefactor assumed, for a guest that is already at the start. It ignores the hop back, and so is no rate of diffusion. Neighbours lie within 0.45 Å of the sum of the two covalent radii. Charges and volumes are Bader's, and are null where the program warned of unstable basins at or beside the guest, and for Be, whose charges proved erratic. Moments are Hirshfeld's, and in a host that is otherwise no magnet a small one on the cell alone may be an artefact. atoms_near lists those within 3.6 Å of the guest, by their x, y and z from it in Å. band is at the one k-point, and gives each image's distance of the guest from its start in Å, and its energy in eV. Of the other bands, an unfinished one was usually stopped as too high, so its top is no saddle, and one to no well ends under 0.05 eV below its top. band's_warnings are the program's own codes. estimated_change_at_a_relaxed_volume_eV comes from the pressures and the bulk modulus, and isn't included in any value.", "lab_check": "This sort of host hasn't been checked. In metallic glasses, changes between guests in the main method's mean activation over the host's own atom missed those in measured activation energies of diffusion by 105% of their size.", "known_errors": "Sites differ, and one guest's barriers in one host scatter by a median 60% of their mean. A missed path leaves a barrier too high. Twice as many bowed paths from another seed moved 48 barriers by a mean of 0.000 eV (0.0% of their mean size). Going from the one k-point to the mesh moved 1309 barriers of voids and vacancies by a mean of 0.05 eV (5% of their mean size), and a 3×3×3 mesh then moved 16 voids' barriers by a mean of 0.02 eV (1% of their mean size). VASP's r²SCAN, on the same structures, differed from 23 barriers by a mean of 0.005 eV (0.5% of their mean size). The test of a top's order left 13 voids' barriers unchanged, 12 of them in metallic glasses. Three more, in trial cells of nitrides, gave no comparison, as the repeat found a lower start. No larger cell was tried.", "the_host": {"cells": "3 periodic cells with no surface, chosen from four or five for a low energy and no strong Bragg peak, though so small a cell can be partly ordered or demixed. Learned potentials quenched them from the melt (NEP89, under 1 GPa, at about 9, 30 and 100 K/ps), with springs to keep hot anions from pairing. The learned PET-MAD-S 1.6 annealed each briefly and kept whichever of 750 or more local disturbances, swaps of unlike atoms among them, lowered it, and r²SCAN relaxed it to about zero stress. Such a glass can still settle further, and a deposited film can be more porous, less pure or crystalline.", "atoms_in_a_cell": {"N": 33, "Si": 22, "Ta": 55}, "in_r²SCAN_without_spin": {"density_g_cm3": 12.28, "one_cell's_rough_bulk_modulus_GPa": 220, "states_at_the_Fermi_level_per_eV_and_atom": 0.37, "mean_Bader_charges_e": {"N": -1.72, "Si": -0.85, "Ta": 1.37}}}, "over_the_hops": {"on_Ta_sites": {"substitution_energy_eV": {"count": 4, "mean": {"r²SCAN": 3.78, "PBEsol": 3.8, "RPBE": 3.87}, "r²SCAN's_range": [2.56, 4.38], "r²SCAN's_standard_error": 0.42, "methods'_agreement_beyond_0.05_eV": {"on_each_member's_sign": {"agree": 4, "disagree": 0}, "on_each_pair's_order": {"agree": 5, "disagree": 0, "too_close_to_tell": 1}}}, "binding_to_the_vacancy_eV": {"count": 2, "mean": {"r²SCAN": 1.34, "PBEsol": 1.29, "RPBE": 1.33}, "r²SCAN's_range": [0.68, 2.0], "r²SCAN's_standard_error": 0.66, "methods'_agreement_beyond_0.05_eV": {"on_each_member's_sign": {"agree": 2, "disagree": 0}, "on_each_pair's_order": {"agree": 1, "disagree": 0}}}, "barrier_eV": {"count": 1, "mean": {"r²SCAN": 0.88, "PBEsol": 0.94, "RPBE": 0.83}, "methods'_agreement_beyond_0.05_eV": {"on_each_member's_sign": {"agree": 1, "disagree": 0}}}, "activation_over_the_host's_own_atom_eV": {"count": 1, "mean": {"r²SCAN": -1.97, "PBEsol": -1.88, "RPBE": -1.79}, "methods'_agreement_beyond_0.05_eV": {"on_each_member's_sign": {"agree": 1, "disagree": 0}}}}}, "hops": [{"hop": 1, "cell": 1, "between_sites_of": "Ta", "no_barrier": "From both sites the guest relaxed to within 1 Å of one place, so it makes no hop between them.", "doubts": ["At the start, the guest lies over 1 Å from its place in the hop of the host's own atom."], "substitution_energy_eV": {"r²SCAN": 4.38, "PBEsol": 4.29, "RPBE": 4.49}, "binding_to_the_vacancy_eV": {"r²SCAN": 2.0, "PBEsol": 1.93, "RPBE": 1.99}, "barrier_of_the_host's_own_atom_eV": {"r²SCAN": 1.83, "PBEsol": 1.65, "RPBE": 1.61}, "vacancy's_formation_energy_with_no_guest_eV": {"r²SCAN": 1.97, "PBEsol": 2.22, "RPBE": 1.62}, "in_r²SCAN": {"with_no_vacancy": {"distance_from_the_site_Å": 0.4, "neighbours": {"N": {"count": 2, "shortest_Å": 2.44, "mean_Å": 2.5}, "Si": {"count": 4, "shortest_Å": 2.84, "mean_Å": 3.06}, "Ta": {"count": 10, "shortest_Å": 2.78, "mean_Å": 3.35}}, "charge_e": 0.55, "volume_Å³": 13.8, "moment_μB": 0.0}, "at_the_start": {"neighbours": {"N": {"count": 3, "shortest_Å": 2.45, "mean_Å": 2.88}, "Si": {"count": 4, "shortest_Å": 2.95, "mean_Å": 3.22}, "Ta": {"count": 12, "shortest_Å": 3.11, "mean_Å": 3.61}}, "charge_e": 0.66, "volume_Å³": 15.6, "moment_μB": 0.0, "atoms_near": "N -1.96 1.44 -0.28; Si -1.88 -1.59 1.61; N 1.54 1.85 1.83; Ta -0.59 2.83 -1.14; N -2.60 -1.28 -1.28; Ta 0.90 -2.95 0.71; Si 2.79 -1.06 1.10; Ta 2.55 -1.13 -1.61; Ta 2.88 1.42 0.29; Si 0.39 -0.66 -3.24; Ta -3.42 0.04 0.09; Si -0.38 -0.64 3.35; Ta -2.13 2.14 1.72; Ta -1.75 -3.05 -0.71"}}}, {"hop": 2, "cell": 1, "between_sites_of": "Ta", "doubts": ["Some of these results are doubtful; see the notes after them."], "barrier_eV": {"r²SCAN": 0.88, "PBEsol": 0.94, "RPBE": 0.83}, "end_over_start_eV": {"r²SCAN": 0.83, "PBEsol": 0.86, "RPBE": 0.81}, "substitution_energy_eV": {"r²SCAN": 2.56, "PBEsol": 2.68, "RPBE": 2.7}, "binding_to_the_vacancy_eV": {"r²SCAN": 0.68, "PBEsol": 0.65, "RPBE": 0.66}, "activation_over_the_host's_own_atom_eV": {"r²SCAN": -1.97, "PBEsol": -1.88, "RPBE": -1.79}, "barrier_of_the_host's_own_atom_eV": {"r²SCAN": 2.17, "PBEsol": 2.18, "RPBE": 1.96}, "vacancy's_formation_energy_with_no_guest_eV": {"r²SCAN": 1.05, "PBEsol": 1.35, "RPBE": 0.87}, "log10_of_the_hop's_rate_per_s": {"100 °C": {"r²SCAN": 1.0, "PBEsol": 0.1}, "400 °C": {"r²SCAN": 6.6, "PBEsol": 6.1, "RPBE": 6.9, "spread": 0.8}}, "in_r²SCAN": {"with_no_vacancy": {"distance_from_the_site_Å": 0.3, "neighbours": {"N": {"count": 4, "shortest_Å": 2.48, "mean_Å": 2.69}, "Si": {"count": 4, "shortest_Å": 2.96, "mean_Å": 3.02}, "Ta": {"count": 10, "shortest_Å": 3.17, "mean_Å": 3.35}}, "charge_e": 0.62, "volume_Å³": 13.9, "moment_μB": 0.0}, "at_the_start": {"neighbours": {"N": {"count": 3, "shortest_Å": 2.49, "mean_Å": 2.64}, "Si": {"count": 4, "shortest_Å": 2.86, "mean_Å": 3.04}, "Ta": {"count": 9, "shortest_Å": 3.13, "mean_Å": 3.43}}, "charge_e": 0.66, "volume_Å³": 15.0, "moment_μB": 0.0}, "at_the_top": {"neighbours": {"N": {"count": 2, "shortest_Å": 2.35, "mean_Å": 2.58}, "Si": {"count": 5, "shortest_Å": 2.7, "mean_Å": 3.03}, "Ta": {"count": 10, "shortest_Å": 3.0, "mean_Å": 3.74}}, "charge_e": 0.67, "volume_Å³": 15.5, "moment_μB": 0.0, "atoms_near": "N 0.91 2.03 -0.77; Si 0.14 -2.69 -0.23; Si -1.32 -0.88 2.23; N 0.26 -0.90 -2.65; Ta 1.42 0.84 -2.50; Si -2.42 1.90 0.34; Si 0.57 1.41 2.77; Ta 0.00 3.10 0.86; Ta -2.42 -2.39 0.30; Si -2.79 -0.84 -1.83; N -0.64 1.69 -2.97; Ta 1.87 -2.17 -2.05"}, "moving_most_across_the_top": "the guest", "at_the_end": {"neighbours": {"N": {"count": 3, "shortest_Å": 2.37, "mean_Å": 2.68}, "Si": {"count": 5, "shortest_Å": 2.77, "mean_Å": 2.98}, "Ta": {"count": 9, "shortest_Å": 2.95, "mean_Å": 3.53}}, "charge_e": 0.64, "volume_Å³": 14.6, "moment_μB": 0.0}, "jump_Å": 2.11, "neighbours_left_behind": 9, "other_atoms_that_moved_over_1_Å": [], "band": [[0.0, 0.0], [0.2, 0.06], [0.5, 0.27], [0.8, 0.55], [1.3, 0.85], [0.87], [1.7, 0.86], [2.1, 0.8]], "moved_with_spin": false, "rise_in_the_cell's_pressure_from_start_to_top_GPa": 0.61, "estimated_change_at_a_relaxed_volume_eV": {"barrier": -0.04}}, "notes_on_the_results": {"doubts": ["The end lies under 0.05 eV below the top, on the band or in the single points, so the guest may fall straight back."]}}, {"hop": 3, "cell": 2, "between_sites_of": "Ta", "no_barrier": "From both sites the guest relaxed to within 1 Å of one place, so it makes no hop between them.", "no_binding": "The guest's places with and without the vacancy are 2.5 Å apart, so the difference between two sites would count as binding.", "doubts": ["At the start, the guest lies over 1 Å from its place in the hop of the host's own atom."], "barrier_of_the_host's_own_atom_eV": {"r²SCAN": 1.39, "PBEsol": 1.46, "RPBE": 1.3}, "vacancy's_formation_energy_with_no_guest_eV": {"r²SCAN": 1.2, "PBEsol": 1.54, "RPBE": 0.99}, "in_r²SCAN": {"with_no_vacancy": {"distance_from_the_site_Å": 0.3, "neighbours": {"N": {"count": 4, "shortest_Å": 2.4, "mean_Å": 2.52}, "Si": {"count": 3, "shortest_Å": 2.68, "mean_Å": 2.82}, "Ta": {"count": 9, "shortest_Å": 2.88, "mean_Å": 3.33}}, "charge_e": 0.59, "volume_Å³": 12.9, "moment_μB": 0.0}, "at_the_start": {"neighbours": {"N": {"count": 4, "shortest_Å": 2.46, "mean_Å": 2.79}, "Si": {"count": 3, "shortest_Å": 2.88, "mean_Å": 3.15}, "Ta": {"count": 10, "shortest_Å": 3.07, "mean_Å": 3.54}}, "charge_e": 0.69, "volume_Å³": 15.7, "moment_μB": 0.0, "atoms_near": "N 1.71 -0.56 -1.67; N -1.16 -1.83 -1.61; N -2.83 0.24 -0.15; Si 1.80 1.43 1.73; Ta -1.98 2.35 -0.14; N -0.22 3.17 0.19; Si -0.79 1.12 -2.88; Ta 2.47 -2.08 -0.63; Ta -2.72 0.25 1.88; Ta -2.70 -1.91 -0.26; Si 0.91 -1.69 2.79; Ta 0.36 -1.39 -3.06; Ta -0.49 2.33 2.62"}}}, {"hop": 4, "cell": 3, "between_sites_of": "Ta", "no_barrier": "From both sites the guest relaxed to within 1 Å of one place, so it makes no hop between them.", "no_binding": "The guest's places with and without the vacancy are 1.1 Å apart, so the difference between two sites might count as binding.", "doubts": ["At the start, the guest lies over 1 Å from its place in the hop of the host's own atom."], "substitution_energy_eV": {"r²SCAN": 3.92, "PBEsol": 3.99, "RPBE": 4.0}, "barrier_of_the_host's_own_atom_eV": {"r²SCAN": 1.68, "PBEsol": 1.61, "RPBE": 1.57}, "in_r²SCAN": {"with_no_vacancy": {"distance_from_the_site_Å": 0.1, "neighbours": {"N": {"count": 2, "shortest_Å": 2.4, "mean_Å": 2.48}, "Si": {"count": 4, "shortest_Å": 2.76, "mean_Å": 2.96}, "Ta": {"count": 12, "shortest_Å": 2.81, "mean_Å": 3.48}}, "charge_e": 0.56, "volume_Å³": 13.6, "moment_μB": 0.0}, "at_the_start": {"neighbours": {"N": {"count": 4, "shortest_Å": 2.52, "mean_Å": 2.68}, "Si": {"count": 4, "shortest_Å": 2.94, "mean_Å": 3.08}, "Ta": {"count": 9, "shortest_Å": 3.06, "mean_Å": 3.56}}, "charge_e": 0.68, "volume_Å³": 15.0, "moment_μB": 0.0, "atoms_near": "N 1.28 -0.10 -2.17; N -1.07 1.54 1.89; N 2.13 1.71 0.18; N -0.35 2.62 -0.94; Si -2.06 -2.07 -0.35; Si -1.31 -1.03 -2.55; Ta 0.21 1.46 -2.68; Si 2.14 -0.68 2.12; Ta 1.26 1.86 2.18; Ta -1.27 -0.20 2.86; Si -0.25 -3.21 0.50; Ta -1.28 3.24 0.83"}}}], "run_times": ["r²SCAN relaxations and elastic bands in our DFT code, for a hop into a vacancy, 4 runs (109 atoms): 32 to 40 s each on one H200.", "searches for lower electronic states, and single points in r²SCAN, PBEsol and RPBE, in our DFT code, 7 runs (109 to 110 atoms): 40 to 133 s each on one H200.", "a search for paths on the learned potential PET-MAD-S 1.6, 4 runs (109 atoms): 41 to 341 s each on 4 vCPUs (AMD EPYC, Intel Xeon).", "r²SCAN relaxations and elastic bands in our DFT code, for a hop into a vacancy, 4 runs (109 atoms): 19 to 28 s each on one H100.", "searches for lower electronic states, and single points in r²SCAN, PBEsol and RPBE, in our DFT code, 8 runs (109 to 110 atoms): 40 to 113 s each on one H100.", "r²SCAN relaxations in our DFT code, of a guest on the host's site, 4 runs (110 atoms): 287 to 843 s each on 8 vCPUs (AMD EPYC, Intel Xeon).", "r²SCAN relaxation of an element's crystal in our DFT code, 2 runs (1 atoms): 8 to 11 s each on 8 vCPUs (AMD EPYC).", "PBEsol relaxation of an element's crystal in our DFT code, 2 runs (1 atoms): 7 to 8 s each on 8 vCPUs (AMD EPYC).", "RPBE relaxation of an element's crystal in our DFT code, 2 runs (1 atoms): 8 to 9 s each on 8 vCPUs (AMD EPYC)."]}